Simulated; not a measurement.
{"material": "V₃Ir on AlGaN₂(000-1)", "family": "contacts to nitride semiconductors", "design": {"semiconductor": "AlGaN2", "face": "(000-1)", "contact": "V3Ir"}, "name": "V₃Ir on AlGaN₂(000-1)", "semiconductor": "AlGaN2", "semiconductor_face": "(000-1)", "contact": "V3Ir", "contact_structure": "relaxed from COD 1523683", "contact_space_group": "Pm-3n", "spin": "none, so any magnetic order is left out", "terminating_element": null, "segregated_element": null, "method": "Periodic cells of alternating semiconductor and contact, each with two interfaces and its own orientation of the contact, which takes the strain. The learned potential PET-MAD chose each cell's endings and arrangement. Our DFT code then relaxed all but the semiconductor's middle in r²SCAN (PAW, 480 eV). A barrier joins r²SCAN's Fermi level to the bulk's HSE06 band edges through the electrostatic potential in that middle, with spin–orbit coupling in the valence edge. It is the named face's, and the interface energy is the mean of that face's and the opposite one's. The interface energy is against the bulk semiconductor and the strained contact, whose strain energy is the learned potential's, at the chemical potentials given, which are in the middle of any range that is left free, and against the pure element for any added atoms. That with no reservoir has each cell at the potentials that favour it least, of those that the two crystals allow with the difference between the two mixed elements held as given. A relaxation has settled once its forces are under 0.12 eV/Å and the next step promises under 0.03 eV, or once they are under 0.35 eV/Å and two steps have gained under 0.03 eV.", "check_against_measurements": {"summary": "This method failed its comparison with measurements on such contacts. Against published electron barriers of 13 contacts on GaN and AlN, it was 1.16 eV off (root mean square), though studies of n-type and p-type layers differ by more than that among themselves. Within one study, the difference between two contacts was 1.00 eV off, which is worse than the 0.42 eV of predicting none. AlGaN₂, BN, most compounds and interface energies are unchecked. That comparison came before the search was made to favour stoichiometric faces, and a rerun of most of its cases was still worse than predicting none. The calculated gaps of GaN and AlN are 3.15 and 5.61 eV, against a measured 3.43 (Liu et al., MRS Proceedings) and 6.02 (Physical Review B 82, 075208, 2010). So these values are this method's, and aren't known to be a real contact's.", "properties": {}}, "notes": ["with one cell, the barrier is that of the arrangement found, and another search could give a different one", "across this face the ordered alloy is a stack of pure planes, and each face is tried with only three of its four endings, so which parent compound's layer the contact meets, and a surplus of up to a plane, needn't be a preference", "on this polar face the barrier is rough, as the potential's slope in the semiconductor's middle is followed in a straight line to the face", "every interface is clean and at 0 K; the search lets the outer 3 to 4 Å of each crystal mix, which for a reactive metal can take up most or all of the contact, as that may be only 11 Å thick", "the search is short and can miss the lowest arrangement, and the barriers have no image lowering or band bending", "the k-mesh is shifted to leave out the zone's centre, so states at a band's very edge aren't sampled; a negative barrier means that the Fermi level lies in the band, and its size is rough", "VASP supplied the band edges' small steps from the k-mesh to the true extrema, and the spin–orbit shift", "the two mixed elements' chemical potentials differ as the energies of formation of AlN and GaN do, or as nearly as the contact allows", "in choosing the cells, any more or less N than a stoichiometric face has was priced at whichever end of the semiconductor's range of chemical potentials favours it least", "AlGaN₂ is an ordered crystal, which stands for the alloy with equal parts", "the search could add or remove outer atoms, so the element that meets the contact needn't be the one that usually ends this face"], "caution": "Some of these results are doubtful; see the notes after them.", "electron_barrier_eV": 2.0, "hole_barrier_eV": 2.18, "hse06_band_gap_eV": 4.18, "interface_energy_J_per_m2": 1.17, "interface_energy_with_no_reservoir_J_per_m2": 2.13, "values_are": "means over the cells", "cells_without_a_result": 0, "barrier_standard_error_eV": 0.27, "barrier_standard_error_is": "from the 0.27 eV by which such a contact's cells usually scatter", "chemical_potentials_against_the_elements_eV": {"Al": -2.6, "Ga": -0.65, "N": -0.65, "V": -0.38, "Ir": -1.13}, "cells": [{"contact_face": "(111)", "contact_strains_percent": [-6.5, -6.5], "area_angstrom2": 34.3, "formula": "Al16Ga16Ir9N36V31", "electron_barrier_eV": 2.0, "hole_barrier_eV": 2.18, "interface_energy_J_per_m2": 1.17, "rough_electron_barrier_at_the_opposite_face_eV": 0.87, "k_mesh": [6, 6, 1], "largest_force_eV_per_angstrom": 0.101, "relaxation_settled": true, "thickest_mixed_layer_angstrom": 0.0, "contact_atoms": 40, "contact_atoms_over_3.6_angstrom_from_the_semiconductors": 27, "structure_from_the_learned_potential": {"lattice_angstrom": [[6.291, 0.0, 0.0], [3.145, 5.448, 0.0], [1.571, 0.915, 36.476]], "species": ["V", "V", "V", "Ir", "V", "V", "V", "V", "V", "V", "N", "N", "N", "V", "N", "Ga", "N", "Ga", "N", "N", "Ga", "N", "Ga", "Al", "Al", "Al", "Al", "N", "N", "N", "N", "Ga", "Ga", "Ga", "Ga", "N", "N", "N", "N", "Al", "Al", "Al", "Al", "N", "N", "N", "N", "Ga", "Ga", "Ga", "Ga", "N", "N", "N", "N", "Al", "Al", "Al", "Al", "N", "N", "N", "N", "Ga", "Ga", "Ga", "Ga", "N", "N", "N", "N", "Al", "Al", "Al", "Al", "N", "N", "N", "N", "Ir", "V", "V", "V", "Ir", "V", "V", "V", "Ir", "V", "V", "V", "Ir", "V", "V", "V", "Ir", "V", "V", "V", "Ir", "V", "V", "V", "Ir", "V", "V", "V", "Ir"], "cartesian_positions_angstrom": [[6.275, 2.689, -13.497], [3.921, 1.387, -13.489], [3.97, 4.079, -13.493], [1.574, 0.903, -12.778], [6.298, 4.486, -12.044], [5.463, 0.464, -12.039], [8.691, 3.199, -12.041], [3.196, 1.426, -10.636], [4.364, 4.678, -10.642], [6.595, 2.043, -10.638], [6.087, 3.832, -10.006], [4.996, 0.973, -10.005], [3.069, 3.343, -10.006], [7.864, 4.53, -10.101], [1.569, 0.9, -9.768], [1.574, 0.907, -7.859], [6.327, 5.479, -7.284], [3.127, 3.574, -7.939], [4.718, 2.724, -7.308], [3.154, 5.402, -7.284], [4.778, 0.922, -7.939], [1.527, 2.739, -7.283], [6.249, 3.676, -7.935], [-0.0, -0.015, -5.367], [7.852, 2.732, -5.367], [6.305, 5.456, -5.366], [4.719, 2.724, -5.372], [4.728, 0.91, -4.825], [6.283, 3.639, -4.826], [1.572, 0.908, -4.838], [3.142, 3.622, -4.826], [4.718, 0.908, -2.846], [6.291, 3.632, -2.846], [1.573, 0.908, -2.846], [3.145, 3.632, -2.846], [0.0, 0.0, -2.178], [7.864, 2.724, -2.178], [6.291, 5.448, -2.178], [4.718, 2.724, -2.178], [0.0, 0.0, -0.286], [7.864, 2.724, -0.286], [6.291, 5.448, -0.286], [4.718, 2.724, -0.286], [4.718, 0.908, 0.286], [6.291, 3.632, 0.286], [1.573, 0.908, 0.286], [3.145, 3.632, 0.286], [4.718, 0.908, 2.252], [6.291, 3.632, 2.252], [1.573, 0.908, 2.252], [3.145, 3.632, 2.252], [0.0, 0.0, 2.919], [7.864, 2.724, 2.919], [6.291, 5.448, 2.919], [4.718, 2.724, 2.919], [0.001, 0.001, 4.798], [7.864, 2.727, 4.809], [6.29, 5.447, 4.809], [4.722, 2.724, 4.809], [4.722, 0.902, 5.392], [6.291, 3.632, 5.395], [1.566, 0.908, 5.392], [3.149, 3.638, 5.392], [1.555, 0.914, 7.341], [3.158, 3.647, 7.341], [4.724, 0.892, 7.341], [6.291, 3.634, 7.35], [3.129, 0.017, 7.998], [4.713, 2.704, 7.999], [1.594, 2.732, 7.999], [6.291, 0.002, 8.097], [3.098, 0.011, 9.863], [4.737, 2.679, 9.864], [1.605, 2.766, 9.864], [0.002, 0.002, 10.018], [6.291, 3.634, 10.279], [3.21, 3.601, 10.54], [1.57, 0.981, 10.541], [4.66, 0.87, 10.54], [6.29, 3.635, 12.34], [1.611, 1.464, 12.453], [3.603, 3.323, 12.453], [4.223, 0.672, 12.454], [0.004, 0.002, 13.601], [7.851, 3.598, 14.189], [5.544, 5.003, 14.192], [5.482, 2.299, 14.194], [3.145, 1.819, 14.81], [3.938, 4.072, 15.691], [0.8, 1.377, 15.691], [4.702, 0.005, 15.692], [6.291, 3.633, 16.402], [2.382, 3.162, 17.096], [2.366, 0.483, 17.095], [4.69, 1.808, 17.096], [0.0, 0.002, 17.853], [7.07, 2.28, 18.586], [7.078, 4.983, 18.587], [4.73, 3.637, 18.587], [3.145, 1.818, 19.313], [5.514, 1.358, 20.04], [2.362, 4.097, 20.038], [1.564, -0.002, 20.039], [6.292, 3.634, 20.774], [3.928, 0.462, 21.511], [3.934, 3.171, 21.513], [1.581, 1.82, 21.515], [0.0, 0.001, 22.242]]}, "structure_relaxed_in_r2scan": {"lattice_angstrom": [[6.291, 0.0, 0.0], [3.145, 5.448, 0.0], [1.572, 0.911, 36.495]], "species": ["V", "V", "V", "Ir", "V", "V", "V", "V", "V", "V", "N", "N", "N", "V", "N", "Ga", "N", "Ga", "N", "N", "Ga", "N", "Ga", "Al", "Al", "Al", "Al", "N", "N", "N", "N", "Ga", "Ga", "Ga", "Ga", "N", "N", "N", "N", "Al", "Al", "Al", "Al", "N", "N", "N", "N", "Ga", "Ga", "Ga", "Ga", "N", "N", "N", "N", "Al", "Al", "Al", "Al", "N", "N", "N", "N", "Ga", "Ga", "Ga", "Ga", "N", "N", "N", "N", "Al", "Al", "Al", "Al", "N", "N", "N", "N", "Ir", "V", "V", "V", "Ir", "V", "V", "V", "Ir", "V", "V", "V", "Ir", "V", "V", "V", "Ir", "V", "V", "V", "Ir", "V", "V", "V", "Ir", "V", "V", "V", "Ir"], "cartesian_positions_angstrom": [[6.237, 2.689, -13.518], [3.926, 1.421, -13.52], [3.986, 4.061, -13.523], [1.573, 0.905, -12.828], [6.304, 4.524, -12.035], [5.487, 0.45, -12.04], [8.656, 3.19, -12.041], [3.182, 1.431, -10.682], [4.368, 4.701, -10.682], [6.605, 2.04, -10.684], [6.082, 3.798, -9.963], [4.968, 1.007, -9.964], [3.106, 3.364, -9.966], [7.866, 4.541, -10.117], [1.572, 0.907, -9.771], [1.573, 0.907, -7.876], [6.329, 5.477, -7.276], [3.138, 3.567, -7.964], [4.718, 2.724, -7.274], [3.152, 5.399, -7.276], [4.778, 0.934, -7.964], [1.529, 2.742, -7.276], [6.24, 3.67, -7.964], [-0.001, -0.015, -5.381], [7.851, 2.732, -5.381], [6.304, 5.454, -5.381], [4.718, 2.724, -5.375], [4.728, 0.909, -4.806], [6.285, 3.639, -4.806], [1.573, 0.908, -4.818], [3.142, 3.623, -4.806], [4.718, 0.908, -2.846], [6.291, 3.632, -2.846], [1.573, 0.908, -2.846], [3.145, 3.632, -2.846], [0.0, 0.0, -2.178], [7.864, 2.724, -2.178], [6.291, 5.448, -2.178], [4.718, 2.724, -2.178], [0.0, 0.0, -0.286], [7.864, 2.724, -0.286], [6.291, 5.448, -0.286], [4.718, 2.724, -0.286], [4.718, 0.908, 0.286], [6.291, 3.632, 0.286], [1.573, 0.908, 0.286], [3.145, 3.632, 0.286], [4.718, 0.908, 2.252], [6.291, 3.632, 2.252], [1.573, 0.908, 2.252], [3.145, 3.632, 2.252], [0.0, 0.0, 2.919], [7.864, 2.724, 2.919], [6.291, 5.448, 2.919], [4.718, 2.724, 2.919], [0.001, 0.0, 4.81], [7.864, 2.728, 4.822], [6.289, 5.446, 4.822], [4.722, 2.723, 4.822], [4.722, 0.901, 5.381], [6.292, 3.632, 5.385], [1.566, 0.909, 5.381], [3.151, 3.639, 5.381], [1.553, 0.914, 7.35], [3.163, 3.648, 7.35], [4.725, 0.887, 7.35], [6.293, 3.632, 7.362], [3.128, 0.015, 7.977], [4.717, 2.701, 7.977], [1.597, 2.734, 7.977], [6.292, 0.0, 8.082], [3.086, 0.012, 9.867], [4.742, 2.666, 9.866], [1.617, 2.773, 9.866], [0.001, 0.001, 10.045], [6.294, 3.633, 10.25], [3.223, 3.595, 10.518], [1.57, 0.992, 10.516], [4.65, 0.864, 10.518], [6.299, 3.631, 12.316], [1.586, 1.468, 12.436], [3.629, 3.341, 12.441], [4.225, 0.642, 12.441], [0.002, 0.001, 13.547], [7.848, 3.589, 14.225], [5.556, 5.006, 14.22], [5.473, 2.313, 14.222], [3.145, 1.818, 14.784], [3.93, 4.087, 15.663], [0.79, 1.363, 15.665], [4.717, 0.006, 15.665], [6.292, 3.635, 16.406], [2.376, 3.151, 17.093], [2.375, 0.486, 17.093], [4.682, 1.82, 17.094], [-0.001, 0.003, 17.838], [7.064, 2.283, 18.58], [7.072, 4.982, 18.581], [4.731, 3.64, 18.58], [3.143, 1.82, 19.318], [5.507, 1.351, 20.035], [2.368, 4.1, 20.036], [1.557, 0.008, 20.037], [6.289, 3.635, 20.758], [3.943, 0.468, 21.516], [3.917, 3.182, 21.52], [1.576, 1.804, 21.517], [-0.001, 0.002, 22.25]]}}], "notes_on_the_results": {"notes": ["in cell 1 the two interfaces together hold much more N than the semiconductor's formula gives, as the search could add and remove atoms; a real contact with less N to draw on could have another barrier", "the search could add or remove atoms at the chemical potentials given, as if from a reservoir, and the interface energy includes what that gained; had the two crystals been their only source, with pure elements left over or the alloy's proportions shifted, the same cells would give 2.13 J/m², or less if those elements reacted in turn"]}, "run_times": ["structure search with the learned potential PET-MAD, 2 runs (108 to 109 atoms): 540 to 562 s each on 16 vCPUs (AMD EPYC).", "r²SCAN relaxation in our DFT code (108 atoms): 243 s on 16 vCPUs (AMD EPYC).", "r²SCAN single point in our DFT code (108 atoms): 717 s on 16 vCPUs (AMD EPYC)."]}